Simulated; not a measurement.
{"material": "BaMg4Si3", "space_group": "P4/mmm (123)", "method": "Plane-wave PAW DFT in our DFT code, on a perfect, fully ordered crystal, which may really be disordered, or stable only at another pressure or temperature. The main method, r²SCAN, relaxed it at 0 K within its space group, and searched its primitive cell for a lower electronic or magnetic state. Its Fermi surface is in r²SCAN, PBEsol, LAK (the meta-GGA of Lebeda, Aschebrock and Kümmel), HSE06 and r²SCAN with spin–orbit coupling, all from that structure and any moments, with no further search. Spin–orbit coupling is left out unless it's named. The interpolated bands were cut into sheets at a row of energies, for a thermal mean at 295 K, and Chambers's formula was summed over the electrons' semiclassical orbits on them, without magnetic breakdown. Except in any section on phonons, the scattering isn't calculated. Every state is assumed to have either the same mean free path λ or the same relaxation time, whose size then cancels from the weak-field Hall coefficient.", "definitions": "The Hall tensor R is that of E = (R B) × J, and is negative for electrons. Its mean is a third of its trace. The Hall density is 1/|eR|, from that mean, and counts the carriers only for a single round pocket. ρλ is the resistivity times an equal path, and its mean is that of the mean conductivity. The Hall mobility is the size of the mean R over the mean resistivity, so in an anisotropic metal it mixes directions. It's left out where the anisotropy is extreme, or puts it above the mobility for every choice of axes. The ballistic conductance is per area of the named plane. x lies along a, y in the plane of a and b, and z at right angles to both.", "tests": "Our tests, as shares of a Hall tensor's largest component (or of 0.5e-10 m³/C, if that is more), for assumed scattering: in the main method, finer meshes and sheets moved about 4,000 metals' tensors at 0 K by a median 0.3%, about one in 100 by over 10%, and the worst by 56%. Our own sum over the triangles stands in for the orbits where the usual sheets failed, where ρλ differs over tenfold between directions, or where the tensors at 0 and 295 K lie very far apart. In PBEsol, VASP with BoltzTraP2 repeated 131 cells of up to 8 atoms within a median 2.5% for equal paths and 5% for equal times, though a tenth were over about 20% off, and the worst 73%. The finer settings moved the mean transverse magnetoresistance at 100 T nm by a median 0.3% of itself and up to 20%, where it's over 0.001%. HSE06's k-mesh is twice as coarse as the others', and neither it nor the phonons' meshes were tested.", "lab_check": "Our Hall coefficients missed their lab check, which was fixed beforehand for equal paths. In 15 nonmagnetic compounds at room temperature, two of them silicides and none an aluminide, the main method's differed from the measured ones by a median 59%, with one sign wrong, and 5 of 14 elements' signs were wrong too. For equal times the compounds' differed by 57%, with no sign wrong. With the phonons' own scattering they differed by 39%, with no sign wrong, in the 14 that gave a value. Most of the measurements are of films or were read off figures, and three doubtful ones were left out. Other studies of three of our worst misses, which we looked for only afterwards, differ from those used by up to tenfold and lie nearer to ours, so these figures may overstate our errors up to twofold.", "doubts": ["Some of these results are doubtful; see the notes after them."], "with_the_phonons'_scattering": "Its phonons weren't calculated, so its stability is unchecked too.", "Hall_coefficient_at_295_K_for_assumed_scattering_1e-10_m3_C": {"r²SCAN": {"equal_mean_free_paths": {"field along a": 109.0, "field along c": -26.1, "mean": 63.8}, "equal_relaxation_times": {"field along a": 49.5, "field along c": -70.8, "mean": 9.4}}, "PBEsol": {"equal_mean_free_paths": {"field along a": 36.2, "field along c": 6.33, "mean": 26.2}, "equal_relaxation_times": {"field along a": 10.5, "field along c": -7.71, "mean": 4.43}}, "LAK": {"equal_mean_free_paths": {"field along a": 316.0, "field along c": -140.0, "mean": 164.0}, "equal_relaxation_times": {"field along a": 153.0, "field along c": -243.0, "mean": 21.1}}, "HSE06": {"equal_mean_free_paths": {"field along a": 192.0, "field along c": -68.2, "mean": 105.0}, "equal_relaxation_times": {"field along a": 104.0, "field along c": -131.0, "mean": 25.9}}, "r²SCAN with spin–orbit coupling": {"equal_mean_free_paths": {"field along a": 107.0, "field along c": -27.8, "mean": 62.1}, "equal_relaxation_times": {"field along a": 47.8, "field along c": -72.8, "mean": 7.58}}}, "its_mean_for_equal_paths": {"sign": "All 5 methods with a value have it positive, though they share that assumption.", "range_across_methods_1e-10_m3_C": 138.0, "as_percent_of_their_mean_size": 160.0}, "from_that_mean": {"r²SCAN": {"sign": "as of holes", "Hall_density_1e22_per_cm3": 0.0979, "Hall_density_per_atom": 0.0223, "Hall_mobility_for_each_nm_of_path_cm2_V_s": 5.56}, "PBEsol": {"sign": "as of holes", "Hall_density_1e22_per_cm3": 0.238, "Hall_density_per_atom": 0.0543, "Hall_mobility_for_each_nm_of_path_cm2_V_s": 4.44}, "LAK": {"sign": "as of holes", "Hall_density_1e22_per_cm3": 0.038, "Hall_density_per_atom": 0.00868, "Hall_mobility_for_each_nm_of_path_cm2_V_s": 7.47}, "HSE06": {"sign": "as of holes", "Hall_density_1e22_per_cm3": 0.0593, "Hall_density_per_atom": 0.0135, "Hall_mobility_for_each_nm_of_path_cm2_V_s": 6.7}, "r²SCAN with spin–orbit coupling": {"sign": "as of holes", "Hall_density_1e22_per_cm3": 0.1, "Hall_density_per_atom": 0.0229, "Hall_mobility_for_each_nm_of_path_cm2_V_s": 5.36}}, "by_band_in_r²SCAN_for_equal_paths": {"about": "The bands near the Fermi level, upwards in energy, but for those with next to no part. Two that a screw axis sticks together on a face of the zone count as one.", "bands": [{"percent_of_the_conductivity": 1.0, "part_of_the_mean_Hall_coefficient_1e-10_m3_C": 3.54}, {"percent_of_the_conductivity": 57.6, "part_of_the_mean_Hall_coefficient_1e-10_m3_C": 105.0}, {"percent_of_the_conductivity": 41.3, "part_of_the_mean_Hall_coefficient_1e-10_m3_C": -44.7}]}, "magnetoresistance": {"about": "The rise of the resistivity in a field, in % and to no finer than 0.001, for equal paths. It depends only on the field times the path. A mean is over fields and currents along x, y and z. These values have no lab check.", "transverse_mean": {"r²SCAN": {"100 T nm": 3.8, "1000 T nm": 120.0}, "PBEsol": {"100 T nm": 3.2, "1000 T nm": 110.0}, "LAK": {"100 T nm": 3.4, "1000 T nm": 110.0}, "HSE06": {"100 T nm": 3.9, "1000 T nm": 120.0}, "r²SCAN with spin–orbit coupling": {"100 T nm": 3.6, "1000 T nm": 120.0}}, "longitudinal_mean": {"r²SCAN": {"100 T nm": 0.83, "1000 T nm": 5.1}, "PBEsol": {"100 T nm": 1.0, "1000 T nm": 10.0}, "LAK": {"100 T nm": 0.28, "1000 T nm": 1.9}, "HSE06": {"100 T nm": 0.63, "1000 T nm": 3.2}, "r²SCAN with spin–orbit coupling": {"100 T nm": 0.71, "1000 T nm": 4.8}}, "in_r²SCAN_at_100_T_nm": {"field along x": {"current along x": 0.98, "current along y": 3.7, "current along z": 2.9}, "field along y": {"current along x": 3.7, "current along y": 0.98, "current along z": 2.9}, "field along z": {"current along x": 4.7, "current along y": 4.7, "current along z": 0.52}}}, "Fermi_surface": {"r²SCAN": {"rho_lambda_1e-16_ohm_m2": {"along a": 99.1, "along c": 167.0, "mean": 115.0}, "mean_speed_1e5_m_s": 4.0, "ballistic_conductance_1e15_S_m2": {"(001)": 0.0482, "(100)": 0.0676, "(110)": 0.0716, "(101)": 0.0678, "(111)": 0.0699}}, "PBEsol": {"rho_lambda_1e-16_ohm_m2": {"along a": 50.0, "along c": 92.4, "mean": 59.1}, "mean_speed_1e5_m_s": 4.54, "ballistic_conductance_1e15_S_m2": {"(001)": 0.0897, "(100)": 0.134, "(110)": 0.141, "(101)": 0.132, "(111)": 0.138}}, "LAK": {"rho_lambda_1e-16_ohm_m2": {"along a": 189.0, "along c": 327.0, "mean": 220.0}, "mean_speed_1e5_m_s": 3.51, "ballistic_conductance_1e15_S_m2": {"(001)": 0.0252, "(100)": 0.0351, "(110)": 0.038, "(101)": 0.0352, "(111)": 0.0369}}, "HSE06": {"rho_lambda_1e-16_ohm_m2": {"along a": 134.0, "along c": 240.0, "mean": 157.0}, "mean_speed_1e5_m_s": 3.97, "ballistic_conductance_1e15_S_m2": {"(001)": 0.0345, "(100)": 0.0498, "(110)": 0.0529, "(101)": 0.0495, "(111)": 0.0514}}, "r²SCAN with spin–orbit coupling": {"rho_lambda_1e-16_ohm_m2": {"along a": 100.0, "along c": 167.0, "mean": 116.0}, "mean_speed_1e5_m_s": 3.98, "ballistic_conductance_1e15_S_m2": {"(001)": 0.0481, "(100)": 0.0669, "(110)": 0.0707, "(101)": 0.0671, "(111)": 0.0691}}}, "at_0_K": {"Hall_coefficient_1e-10_m3_C": {"r²SCAN": {"equal_mean_free_paths": {"field along a": 109.0, "field along c": -29.1, "mean": 62.8}, "equal_relaxation_times": {"field along a": 61.0, "field along c": -72.7, "mean": 16.4}}, "PBEsol": {"equal_mean_free_paths": {"field along a": 36.2, "field along c": 15.1, "mean": 29.2}, "equal_relaxation_times": {"field along a": 14.3, "field along c": -2.56, "mean": 8.69}}, "LAK": {"equal_mean_free_paths": {"field along a": 348.0, "field along c": -123.0, "mean": 191.0}, "equal_relaxation_times": {"field along a": 174.0, "field along c": -270.0, "mean": 25.8}}, "HSE06": {"equal_mean_free_paths": {"field along a": 203.0, "field along c": -63.8, "mean": 114.0}, "equal_relaxation_times": {"field along a": 129.0, "field along c": -137.0, "mean": 40.2}}, "r²SCAN with spin–orbit coupling": {"equal_mean_free_paths": {"field along a": 109.0, "field along c": -28.5, "mean": 63.2}, "equal_relaxation_times": {"field along a": 59.4, "field along c": -74.2, "mean": 14.8}}}, "largest_change_of_a_component_with_finer_meshes_and_sheets_in_r²SCAN": {"equal_mean_free_paths": {"1e-10_m3_C": 0.096, "percent_of_the_largest_component": 0.1}, "equal_relaxation_times": {"1e-10_m3_C": 0.11, "percent_of_the_largest_component": 0.2}}}, "copper_calculated_likewise": {"Hall_coefficient_at_295_K_1e-10_m3_C": {"with_the_phonons'_scattering": {"r²SCAN": -0.399, "PBEsol": -0.389, "RPBE": -0.477}, "equal_mean_free_paths": {"r²SCAN": -0.357, "PBEsol": -0.358, "LAK": -0.35, "HSE06": -0.375}, "equal_relaxation_times": {"r²SCAN": -0.452, "PBEsol": -0.453, "LAK": -0.444, "HSE06": -0.472}}, "transverse_magnetoresistance_at_100_T_nm_percent": {"r²SCAN": 0.027, "PBEsol": 0.027, "LAK": 0.027, "HSE06": 0.028}}, "structure_in_r²SCAN": {"conventional_cell": {"lengths_A": [4.6075, 4.6075, 8.5972], "angles_deg": [90.0, 90.0, 90.0]}, "primitive_vectors_A": [[4.6075, 0.0, 0.0], [0.0, 4.6075, 0.0], [0.0, 0.0, 8.5972]], "fractional_sites": [["Ba", 0.0, 0.0, 0.0], ["Mg", 0.0, 0.5, 0.3177], ["Mg", 0.5, 0.0, 0.3177], ["Mg", 0.0, 0.5, 0.6823], ["Mg", 0.5, 0.0, 0.6823], ["Si", 0.0, 0.0, 0.5], ["Si", 0.5, 0.5, 0.1425], ["Si", 0.5, 0.5, 0.8575]]}, "notes_on_the_results": {"doubts": ["In LAK and HSE06 its Fermi surface is small, so a slight shift of its bands or slight doping could change these values greatly."]}, "run_times": ["r²SCAN relaxation of the crystal, with a search for lower electronic states, in our DFT code (8 atoms): 96 s on 32 vCPUs (Intel Xeon).", "r²SCAN Fermi sheets at 295 K, with their orbits in a magnetic field, in our DFT code (8 atoms): 194 s on 16 vCPUs (Intel Xeon).", "r²SCAN Fermi sheets at 0 K, with their orbits in a magnetic field, in our DFT code, 2 runs (8 atoms): 13 to 26 s each on 16 vCPUs (Intel Xeon).", "PBEsol Fermi sheets at 295 K, with their orbits in a magnetic field, in our DFT code (8 atoms): 122 s on 16 vCPUs (Intel Xeon).", "PBEsol Fermi sheets at 0 K, with their orbits in a magnetic field, in our DFT code (8 atoms): 17 s on 16 vCPUs (Intel Xeon).", "LAK Fermi sheets at 295 K, with their orbits in a magnetic field, in our DFT code (8 atoms): 35 s on 16 vCPUs (AMD EPYC).", "LAK Fermi sheets at 0 K, with their orbits in a magnetic field, in our DFT code (8 atoms): 16 s on 16 vCPUs (AMD EPYC).", "HSE06 Fermi sheets at 295 K, with their orbits in a magnetic field, in our DFT code (8 atoms): 71 s on 16 vCPUs (Intel Xeon).", "HSE06 Fermi sheets at 0 K, with their orbits in a magnetic field, in our DFT code (8 atoms): 43 s on 16 vCPUs (Intel Xeon).", "r²SCAN with spin–orbit coupling Fermi sheets at 295 K, with their orbits in a magnetic field, in our DFT code (8 atoms): 170 s on 16 vCPUs (Intel Xeon).", "r²SCAN with spin–orbit coupling Fermi sheets at 0 K, with their orbits in a magnetic field, in our DFT code (8 atoms): 42 s on 16 vCPUs (AMD EPYC)."]}